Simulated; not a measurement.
{"formula": "La5Se5S", "space_group": "C2/m", "property": "Bader charges", "method": {"name": "r²SCAN+rVV10, with Bader's analysis of the density", "program": "our DFT code", "known_error": "In our tests on over 100 crystals, our DFT code's and VASP's mean charges of an element differed by 0.01 e in the median, and by about 0.3 e at most, in perchlorates, where our DFT code's match a calculation with all the electrons."}, "notes": ["Sites are numbered by element in the order of the structure's list, and are given only where an element's atoms differ by 0.05 e or more.", "A Bader charge is not an oxidation state: in a salt it's usually smaller, and in an alloy it also counts how the atoms share the space.", "Our own script averages the atoms' charges, and gives any maximum of the density on a bond between two like atoms of a non-metal or metalloid to those atoms.", "Electrons between the atoms, as in an electride, count as an atom's unless the density has a maximum there."], "structure": {"cell": {"a": 13.545, "b": 6.009, "c": 8.491, "beta": 108.33}, "sites": [["La", "2a", 0, 0, 0], ["La", "4i", 0.3384, 0, 0.6695], ["La", "4i", 0.3424, 0, 0.1699], ["Se", "2d", 0, 0.5, 0.5], ["Se", "4i", 0.1689, 0, 0.8355], ["Se", "4i", 0.1698, 0, 0.3331], ["S", "2b", 0, 0.5, 0]], "relaxed_in": "r²SCAN+rVV10", "starting_structure": "a calculated one from the Alexandria database"}, "values": {"mean_charges_e": {"La": 1.67, "Se": -1.35, "S": -1.59}, "charges_of_unlike_sites_e": {"La1": 1.62, "La2": 1.68, "La3": 1.68, "Se1": -1.29, "Se2": -1.36, "Se3": -1.37}, "mean_basin_volumes_Å3": {"La": 22.9, "Se": 36.5, "S": 29.4}}, "ground_state": {"method": "r²SCAN+rVV10", "program": "our DFT code", "energy_above_hull_meV_per_atom": 45, "magnetic_order": "none"}, "run_times": {"this_property": ["Our DFT code, r²SCAN+rVV10 single point with Bader charges (11 atoms, 288 k-points): 26 s on 16 vCPUs (AMD EPYC)."]}}